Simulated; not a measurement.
{"formula": "Sc5In2Bi2", "space_group": "Cmce", "property": "orbital make-up of the electronic states", "method": {"name": "r²SCAN+rVV10, with Löwdin's projections of the states", "program": "our DFT code", "known_error": "In our tests on 61 crystals, our DFT code and VASP agreed within 0.05 eV on a centre and 1 point on a share nine times in ten, but another choice of orbitals often changes a share by 10 to 60% of itself, and typically moves a centre by 0.1 eV, or by 0.3 for an early metal's d and 0.7 for a metal's p."}, "notes": ["Our DFT code projects the states on free atoms' orbitals, made orthogonal by Löwdin's method, and our own script averages over energy, so counts and shares are approximate.", "A shell's centre is the mean energy of the middle 80% of its filled states, over all its element's atoms, and its marks are the means around their 10% and 90% points. Its count includes its share of the bonds, so a formally empty shell has one too.", "Energies are from the Fermi level, and states are counted down to −17 eV. A shell may have gaps between its marks, so its centre is a mean and needn't be a level. Weight in a distant band can pull a mark far out, and the centre too.", "Densities of states are of both spins, and are converged to about 5%, except beside narrow peaks and in dips. Those at the Fermi level are averaged over about 0.1 eV, so beside a steep edge they take in its tail.", "The rest of the states lies in shells that aren't named, such as most elements' outer s, or in no orbital, as between the atoms. Most metals' empty p shells aren't projected on, so their neighbours' counts and shares take in part of that weight.", "The d shell of Sc is wide enough to take in part of the neighbours' states, so its weight in the filled states and at the Fermi level can be too high.", "These states are calculated without spin–orbit coupling, which would split Bi 6p and In 5p."], "caution": "The crystal's structure or ground state is in some doubt; see the notes after the results.", "values": {"filled_shells": {"Sc 3d": {"electrons_per_atom": 1.8, "centre_eV": -1.76, "lower_mark_eV": -5.1, "upper_mark_eV": -0.4}, "In 5s": {"electrons_per_atom": 1.2, "centre_eV": -6.06, "lower_mark_eV": -7.5, "upper_mark_eV": -3.2}, "In 5p": {"electrons_per_atom": 2.8, "centre_eV": -2.09, "lower_mark_eV": -5.1, "upper_mark_eV": -0.8}, "Bi 6s": {"electrons_per_atom": 1.7, "centre_eV": -11.4, "lower_mark_eV": -11.9, "upper_mark_eV": -9.7}, "Bi 6p": {"electrons_per_atom": 4.0, "centre_eV": -2.93, "lower_mark_eV": -4.4, "upper_mark_eV": -1.3}}, "states_at_the_fermi_level_per_eV_per_atom": 0.55, "mean_states_per_eV_per_atom_in_ranges_from_the_fermi_level": {"−1.5 to 0 eV": 0.62, "−0.3 to 0 eV": 0.3, "0 to 0.3 eV": 1.16, "0 to 1.5 eV": 1.0}, "shares_at_the_fermi_level_percent": {"Sc 3d": 87, "In 5p": 5, "Bi 6p": 1, "the rest": 7}, "states_at_the_fermi_level_per_eV_per_atom_of_its_element": {"Sc 3d": 0.85, "In 5s": 0.009, "In 5p": 0.13, "Bi 6s": 0.003, "Bi 6p": 0.025}}, "structure": {"cell": {"a": 14.816, "b": 7.724, "c": 7.727}, "sites": [["Sc", "4a", 0, 0, 0], ["Sc", "16g", 0.1316, 0.1667, 0.3341], ["In", "8f", 0, 0.1334, 0.6325], ["Bi", "8d", 0.2055, 0, 0]], "relaxed_in": "r²SCAN+rVV10", "starting_structure": "a calculated one from the Alexandria database"}, "ground_state": {"method": "r²SCAN+rVV10", "program": "our DFT code", "energy_above_hull_meV_per_atom": 0, "magnetic_order": "ferromagnetic", "kind_of_order_is_decided_in_this_method": false}, "notes_on_the_results": {"notes": ["Within 1.5 eV of the Fermi level the density of states, per eV and atom and averaged over about 0.1 eV, is highest (1.29) at the upper end of that range. Within 1.5 eV of the Fermi level it is lowest (0.18) at −0.45 eV.", "The remaining notes are on the crystal's structure and ground state.", "The magnetic order is undecided, since the lowest states are too close to rank with confidence. DFT often gives a metal weak moments that the real one lacks, so this one's may not be real."]}, "run_times": {"this_property": ["Our DFT code, r²SCAN+rVV10 single point with density of states (18 atoms, 5×5×5 k-mesh, 900-point k-mesh for the density of states, spin-polarised): 3.8 min on 16 vCPUs (AMD EPYC)."]}}